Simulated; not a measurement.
{"material": "amorphous Al₆₂Y₃₁La₇ oxide", "nominal_atomic_percent": {"Al": 24.8, "La": 2.8, "O": 60.0, "Y": 12.4}, "how_its_cells_were_made": "The learned potential PET-MAD-S 1.6 cooled 6 melts of about 100 atoms (starting temperature 3500 to 4400 K) at 77 to 98 K/ps, with its pressure corrected to DFT's, to 45% of their starting temperature, and then to 300 K in a few ps. VASP, in r²SCAN+rVV10 without spin, then relaxed each glass's atoms and volume at 0 K. Springs kept the hot anions from pairing. So fast a quench leaves more disorder than a real glass has, and the composition may really crystallise or unmix.", "cells": 6, "density": {"method": "The volume that VASP's r²SCAN+rVV10 gave after the learned potential's quench.", "known_error": "It was 4% from the measured density (root mean square) in 45 oxide glasses and dense films.", "g_per_cm3": 4.13}, "thermal_conductivity": {"method": "Calculated by the harmonic theory of Allen and Feldman, in r²SCAN+rVV10 without spin, by our plane-wave PAW DFT code. That relaxed each cell's atoms again at its volume, to 0.003 eV/Å, and found its force constants by perturbation theory, at 500 eV and Γ. They were interpolated to 4×4×4 wavevectors, with the long-ranged forces of the Born charges. A mode's diffusivity sums its couplings to the others by the heat flux, and we gave that sum's delta function a Gaussian's standard deviation of 1.3 meV, which is four spacings of the lower half of the modes. The modes have Bose–Einstein statistics, and the structure is frozen at every temperature. Anharmonicity, the long free paths of sound waves, any electrons' heat and a film's interfaces are left out.", "known_error": "It usually reads low, and it failed its check on films. For about 55 bulk oxide glasses at room temperature, it gave a median 0.8 of the measured value, and 0.65 to 1.1 for eight in ten. About a quarter of those were measured as diffusivities, which we multiplied by our own heat capacities. For 19 oxide and nitride films the median was 0.8 too, but that range was 0.5 to 1.6, and it predicted the changes between one laboratory's films no better than assuming none. In–Zn and In–Ga–Zn oxides read 0.45 to 0.75, and no oxide of Hf or Zr could be checked. Other temperatures are nearly unchecked, and the cold values can be much lower still, as Si₃N₄'s was at 100 K.", "numerical_tests": "In tests on three to fourteen oxide cells each, other k-points, a higher cutoff or HSE06 moved the value at 300 K by under 2%. Twice the atoms moved Al₂O₃'s by 2%, and SiO₂'s by −1 ± 8%. VASP's force constants, with our own sum, agreed within 3% in two cells.", "at_300_k_w_per_m_k": 0.979, "its_standard_error_over_the_cells": 0.01, "by_cell_at_300_k_w_per_m_k": {"1": 0.975, "2": 0.996, "3": 0.982, "4": 1.02, "5": 0.951, "6": 0.953}, "thermal_diffusivity_at_300_k_mm2_per_s": 0.42, "by_temperature_w_per_m_k": {"100 K": 0.442, "150 K": 0.645, "200 K": 0.794, "250 K": 0.902, "300 K": 0.979, "400 K": 1.08, "500 K": 1.13, "600 K": 1.17}}, "minimum_thermal_conductivity": {"method": "Cahill and Pohl's formula, for comparison, with the speeds of sound from Voigt's averages of VASP's r²SCAN+rVV10 elastic constants. For those a learned potential proposed how the ions follow a strain.", "known_error": "For about 75 oxides and nitrides, the value at 300 K was a median 1.0 times the measured one, and 0.7 to 1.6 for eight in ten. Such cells' Young's moduli average about a fifth under the measured ones, so the speeds are probably a tenth low.", "longitudinal_and_transverse_speeds_km_per_s": [6.34, 3.39], "at_300_k_w_per_m_k": 1.1, "at_high_temperature_w_per_m_k": 1.4}, "thermodynamics": {"method": "Our harmonic sums over the same r²SCAN+rVV10 modes of our DFT code, at constant volume.", "known_error": "They weren't checked against measurements. They leave out anharmonicity, expansion, the glass transition and the configurational entropy.", "heat_capacity_j_per_g_k": {"100 K": 0.205, "150 K": 0.326, "200 K": 0.426, "250 K": 0.504, "300 K": 0.564, "400 K": 0.644, "500 K": 0.691, "600 K": 0.72}, "vibrational_entropy_at_300_k_j_per_k_and_mole_of_atoms": 16.8, "zero_point_energy_mev_per_atom": 78.4}, "vibrations": {"method": "Our sums over the same harmonic r²SCAN+rVV10 modes and Allen–Feldman diffusivities of our DFT code, with the cells pooled. A participation ratio is 1 where all atoms share a mode's energy equally.", "known_error": "They weren't checked against measurements. In four cells of various glasses, VASP's wavenumbers agreed within about 5 cm⁻¹ (root mean square). So small a cell describes the lowest band poorly, and overstates a localised mode's participation ratio.", "columns": ["per cent of the modes", "their mean diffusivity in mm²/s", "per cent of the conductivity at 300 K", "their mean participation ratio at Γ", "per cent of the infrared intensity at Γ, by the Born charges of every cell"], "by_wavenumber_per_cm": {"0 to 100": [5.7, 0.738, 14.0, 0.18, 1.2], "100 to 200": [15.6, 0.511, 25.8, 0.32, 5.0], "200 to 300": [15.7, 0.433, 20.4, 0.46, 9.7], "300 to 400": [14.8, 0.39, 15.5, 0.45, 14.2], "400 to 500": [13.0, 0.367, 11.1, 0.4, 15.5], "500 to 600": [9.8, 0.311, 6.0, 0.34, 13.2], "600 to 700": [8.7, 0.248, 3.4, 0.26, 14.7], "700 to 800": [8.0, 0.207, 2.1, 0.21, 13.3], "800 to 900": [6.7, 0.204, 1.4, 0.15, 10.3], "900 to 1000": [1.9, 0.184, 0.3, 0.07, 2.8], "1000 to 1100": [0.1, 0.018, 0.0, 0.02, 0.1]}}, "dielectric_response": {"method": "Perturbation theory in r²SCAN+rVV10 by our DFT code, on a shifted 2×2×2 mesh, with the ions' part from the harmonic modes at Γ. One soft mode can dominate that part in a cell, so these are medians over every cell.", "known_error": "These weren't themselves checked against measurements. In 356 oxide cells both constants were a median 2% above those of a method in VASP, whose static constant erred by about 25% against measured oxides. That one was 1.6 to 1.8 times too high for five of nine films with much La or Zr, and only 0.4 to 0.6 of the four highest measured constants, those of Nb₂O₅, SrTa₂O₆, LaLuO₃ and a bismuth borate.", "electronic_dielectric_constant": 3.26, "static_dielectric_constant": 12.5, "mean_born_charges_e": {"Al": 2.7, "La": 3.93, "O": -2.05, "Y": 3.63}}, "run_times": ["r²SCAN+rVV10 relaxation, perturbation theory with a field and Allen–Feldman sums in our DFT code, 6 runs (100 atoms): 404 to 464 s each on 16 vCPUs (AMD EPYC)."]}